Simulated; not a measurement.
{"material": "amorphous Al₀.₉Si₀.₁O₁.₁₃N₀.₂₈ on GaN", "family": "amorphous insulators on GaN and silicon carbide", "design": {"channel": "GaN", "host": "Al", "guest": "Si", "share": 0.1, "nitrogen": 0.2}, "what": "one periodic stack of amorphous Al₀.₉Si₀.₁O₁.₁₃N₀.₂₈ and GaN(0001), with two interfaces", "formula": "Al52Ga120H18N138O72Si6", "method": "Quenched from the melt with the learned potential PET-MAD, and partly relaxed in r²SCAN with the channel's inner planes held. The barriers use this stack's line-up, HSE06 edges for the channel, and dielectric-dependent PBE0 edges for the vibrating glass. The channel is two mirrored halves, whose backs are capped with hydrogen and face each other across a gap.", "check_against_measurements": {"summary": "Barriers for holes were compared with 18 photoemission values from three groups, mostly of simple oxides on GaN. A change of insulator within one group's values was 0.63 eV off, against 1.03 eV for predicting no change, but among the metal oxides alone it was hardly better than predicting no change. Barriers for electrons failed the same check (1.6 eV off, no better than no change), and oxynitrides, the interface's own dipole and the other properties are unchecked.", "properties": {"barrier for holes": {"bar": "missed, with an error in a change of 0.63 eV, where 0.5 was allowed and predicting no change gives 1.03", "least_change_taken_as_resolved": "0.65 eV"}}, "failed": {"barrier for electrons": "an error in a change of 1.63 eV, against a bar of 0.50 and 1.60 for predicting no change"}}, "known_limit": "Against 12 measured cases on GaN and SiC, ten of this method's conduction edges were within about 0.8 eV, as often high as low. MgO's was about 3 eV too low, and that of an oxide of Al and Ti 1.5 eV too high. So a change in the barrier for electrons between insulators was no better than predicting none.", "caveats": ["By our own rule, a cell is partly crystallised if its cations' strongest Bragg peak is over half a perfect crystal's. Glassy ones have 0.15 to 0.4 of it, and some lie between.", "The hybrid's gaps of these glasses can miss those of real films by about 2 eV either way. Silica's is 9.9 eV against a measured 8.9 (Afanas'ev and Stesmans, 2000), and MgO's barriers on GaN are 2.3 eV for holes and 0.1 for electrons, against a measured 1.2 and 2.8 (Supardan and colleagues, 2019)."], "against_photoemission": "This very pair wasn't compared. In the check's Al₂O₃ on GaN, the insulator's conduction edge over the channel's valence edge is 0.13 eV above the median of 3 series of measurements (whose values span 0.8 eV), and the barrier for holes is within 0.1 eV of the median of 2 series of measurements (whose values span 0.8 eV). Nitrogen moves the valence edge, and this design may miss by another amount.", "quench_ps": 13.8, "partly_crystallised": false, "strongest_bragg_peak_of_the_cations": 0.307, "barriers_ev": {"electrons": 2.025, "holes": 0.904}, "r2scan_gap_at_one_k_point_ev": 1.564, "largest_force_left_ev_angstrom": 0.082, "structure_from_learned_potential": {"lattice_angstrom": [[9.567, 5.524, 0.0], [-9.567, 5.524, 0.0], [0.0, 0.0, 47.577]], "sites_fractional": [["Ga", 0.004, 0.5073, 0.5895], ["Ga", 0.1653, 0.8419, 0.5899], ["Ga", 0.0019, 0.0116, 0.5891], ["Ga", 0.1597, 0.3334, 0.5912], ["Ga", 0.3324, 0.6681, 0.5905], ["Ga", 0.3342, 0.1719, 0.5856], ["Ga", 0.5031, 0.5065, 0.5912], ["Ga", 0.6629, 0.8361, 0.5896], ["Ga", 0.4922, 0.0003, 0.5879], ["Ga", 0.6635, 0.3337, 0.5903], ["Ga", 0.8343, 0.6713, 0.5902], ["Ga", 0.8218, 0.1662, 0.5912], ["N", 0.1706, 0.6764, 0.5763], ["N", 0.3292, 0.0012, 0.5743], ["N", 0.1676, 0.1757, 0.575], ["N", 0.331, 0.4992, 0.5781], ["N", 0.495, 0.8333, 0.5759], ["N", 0.5028, 0.3423, 0.5759], ["N", 0.668, 0.6716, 0.5766], ["N", 0.8303, 0.0036, 0.577], ["N", 0.6609, 0.1677, 0.5756], ["N", 0.8339, 0.503, 0.5772], ["N", 0.9964, 0.8396, 0.5766], ["N", 0.9938, 0.3328, 0.5772], ["Ga", 0.1679, 0.6685, 0.5353], ["Ga", 0.3326, 0.9991, 0.5341], ["Ga", 0.1664, 0.1682, 0.5344], ["Ga", 0.333, 0.4993, 0.5359], ["Ga", 0.4989, 0.8328, 0.535], ["Ga", 0.5015, 0.3355, 0.535], ["Ga", 0.6671, 0.6673, 0.5354], ["Ga", 0.8328, 0.0006, 0.5356], ["Ga", 0.6665, 0.1671, 0.535], ["Ga", 0.8335, 0.5003, 0.5356], ["Ga", 0.9995, 0.834, 0.5353], ["Ga", 0.9991, 0.3328, 0.5358], ["N", 0.0, 0.5, 0.5217], ["N", 0.1667, 0.8333, 0.5217], ["N", 0.0, 0.0, 0.5217], ["N", 0.1667, 0.3333, 0.5217], ["N", 0.3333, 0.6667, 0.5217], ["N", 0.3333, 0.1667, 0.5217], ["N", 0.5, 0.5, 0.5217], ["N", 0.6667, 0.8333, 0.5217], ["N", 0.5, 0.0, 0.5217], ["N", 0.6667, 0.3333, 0.5217], ["N", 0.8333, 0.6667, 0.5217], ["N", 0.8333, 0.1667, 0.5217], ["Ga", 0.0, 0.5, 0.4805], ["Ga", 0.1667, 0.8333, 0.4805], ["Ga", 0.0, 0.0, 0.4805], ["Ga", 0.1667, 0.3333, 0.4805], ["Ga", 0.3333, 0.6667, 0.4805], ["Ga", 0.3333, 0.1667, 0.4805], ["Ga", 0.5, 0.5, 0.4805], ["Ga", 0.6667, 0.8333, 0.4805], ["Ga", 0.5, 0.0, 0.4805], ["Ga", 0.6667, 0.3333, 0.4805], ["Ga", 0.8333, 0.6667, 0.4805], ["Ga", 0.8333, 0.1667, 0.4805], ["N", 0.1667, 0.6667, 0.4671], ["N", 0.3333, 1.0, 0.4671], ["N", 0.1667, 0.1667, 0.4671], ["N", 0.3333, 0.5, 0.4671], ["N", 0.5, 0.8333, 0.4671], ["N", 0.5, 0.3333, 0.4671], ["N", 0.6667, 0.6667, 0.4671], ["N", 0.8333, 1.0, 0.4671], ["N", 0.6667, 0.1667, 0.4671], ["N", 0.8333, 0.5, 0.4671], ["N", 0.0, 0.8333, 0.4671], ["N", 1.0, 0.3333, 0.4671], ["Ga", 0.1667, 0.6667, 0.426], ["Ga", 0.3333, 1.0, 0.426], ["Ga", 0.1667, 0.1667, 0.426], ["Ga", 0.3333, 0.5, 0.426], ["Ga", 0.5, 0.8333, 0.426], ["Ga", 0.5, 0.3333, 0.426], ["Ga", 0.6667, 0.6667, 0.426], ["Ga", 0.8333, 1.0, 0.426], ["Ga", 0.6667, 0.1667, 0.426], ["Ga", 0.8333, 0.5, 0.426], ["Ga", 0.0, 0.8333, 0.426], ["Ga", 1.0, 0.3333, 0.426], ["N", 0.0, 0.5, 0.4125], ["N", 0.1667, 0.8333, 0.4125], ["N", 0.0, 0.0, 0.4125], ["N", 0.1667, 0.3333, 0.4125], ["N", 0.3333, 0.6667, 0.4125], ["N", 0.3333, 0.1667, 0.4125], ["N", 0.5, 0.5, 0.4125], ["N", 0.6667, 0.8333, 0.4125], ["N", 0.5, 0.0, 0.4125], ["N", 0.6667, 0.3333, 0.4125], ["N", 0.8333, 0.6667, 0.4125], ["N", 0.8333, 0.1667, 0.4125], ["Ga", 0.0, 0.5, 0.3714], ["Ga", 0.1667, 0.8333, 0.3714], ["Ga", 0.0, 0.0, 0.3714], ["Ga", 0.1667, 0.3333, 0.3714], ["Ga", 0.3333, 0.6667, 0.3714], ["Ga", 0.3333, 0.1667, 0.3714], ["Ga", 0.5, 0.5, 0.3714], ["Ga", 0.6667, 0.8333, 0.3714], ["Ga", 0.5, 0.0, 0.3714], ["Ga", 0.6667, 0.3333, 0.3714], ["Ga", 0.8333, 0.6667, 0.3714], ["Ga", 0.8333, 0.1667, 0.3714], ["N", 0.1667, 0.6667, 0.3579], ["N", 0.3333, 1.0, 0.3579], ["N", 0.1667, 0.1667, 0.3579], ["N", 0.3333, 0.5, 0.3579], ["N", 0.5, 0.8333, 0.3579], ["N", 0.5, 0.3333, 0.3579], ["N", 0.6667, 0.6667, 0.3579], ["N", 0.8333, 1.0, 0.3579], ["N", 0.6667, 0.1667, 0.3579], ["N", 0.8333, 0.5, 0.3579], ["N", 0.0, 0.8333, 0.3579], ["N", 1.0, 0.3333, 0.3579], ["H", 0.3333, 1.0, 0.3365], ["H", 0.1667, 0.1667, 0.3365], ["H", 0.3333, 0.5, 0.3365], ["H", 0.5, 0.8333, 0.3365], ["H", 0.6667, 0.6667, 0.3365], ["H", 0.6667, 0.1667, 0.3365], ["H", 0.8333, 0.5, 0.3365], ["H", 0.0, 0.8333, 0.3365], ["H", 1.0, 0.3333, 0.3365], ["Ga", 0.0051, 0.5008, 0.0019], ["Ga", 0.1769, 0.8398, 0.9986], ["Ga", 0.0061, 0.0054, 0.0005], ["Ga", 0.1738, 0.3357, 0.999], ["Ga", 0.3405, 0.6694, 0.0003], ["Ga", 0.341, 0.1685, 0.9996], ["Ga", 0.5036, 0.4989, 0.0004], ["Ga", 0.6733, 0.8355, 0.9994], ["Ga", 0.5041, 0.0018, 0.9986], ["Ga", 0.6691, 0.3345, 0.998], ["Ga", 0.8403, 0.6693, 0.0032], ["Ga", 0.8358, 0.1667, 0.0014], ["N", 0.1723, 0.6688, 0.0127], ["N", 0.3398, 0.0041, 0.0143], ["N", 0.1738, 0.1708, 0.0134], ["N", 0.3376, 0.501, 0.0135], ["N", 0.507, 0.8344, 0.0136], ["N", 0.5053, 0.3352, 0.014], ["N", 0.6708, 0.6674, 0.0132], ["N", 0.8364, 0.0005, 0.0141], ["N", 0.6711, 0.1707, 0.0129], ["N", 0.8373, 0.5006, 0.0136], ["N", 0.0051, 0.8365, 0.0139], ["N", 0.006, 0.3339, 0.0136], ["Ga", 0.168, 0.668, 0.0543], ["Ga", 0.3344, 0.0007, 0.0544], ["Ga", 0.1682, 0.1675, 0.0544], ["Ga", 0.3336, 0.4999, 0.0545], ["Ga", 0.5011, 0.8341, 0.0543], ["Ga", 0.5005, 0.333, 0.0545], ["Ga", 0.6665, 0.667, 0.0547], ["Ga", 0.8335, 0.9996, 0.0548], ["Ga", 0.6663, 0.167, 0.0541], ["Ga", 0.8329, 0.4989, 0.0549], ["Ga", 0.0018, 0.8346, 0.0548], ["Ga", 0.0012, 0.333, 0.0547], ["N", 0.0, 0.5, 0.068], ["N", 0.1667, 0.8333, 0.068], ["N", 0.0, 0.0, 0.068], ["N", 0.1667, 0.3333, 0.068], ["N", 0.3333, 0.6667, 0.068], ["N", 0.3333, 0.1667, 0.068], ["N", 0.5, 0.5, 0.068], ["N", 0.6667, 0.8333, 0.068], ["N", 0.5, 0.0, 0.068], ["N", 0.6667, 0.3333, 0.068], ["N", 0.8333, 0.6667, 0.068], ["N", 0.8333, 0.1667, 0.068], ["Ga", 0.0, 0.5, 0.1092], ["Ga", 0.1667, 0.8333, 0.1092], ["Ga", 0.0, 0.0, 0.1092], ["Ga", 0.1667, 0.3333, 0.1092], ["Ga", 0.3333, 0.6667, 0.1092], ["Ga", 0.3333, 0.1667, 0.1092], ["Ga", 0.5, 0.5, 0.1092], ["Ga", 0.6667, 0.8333, 0.1092], ["Ga", 0.5, 0.0, 0.1092], ["Ga", 0.6667, 0.3333, 0.1092], ["Ga", 0.8333, 0.6667, 0.1092], ["Ga", 0.8333, 0.1667, 0.1092], ["N", 0.1667, 0.6667, 0.1226], ["N", 0.3333, 1.0, 0.1226], ["N", 0.1667, 0.1667, 0.1226], ["N", 0.3333, 0.5, 0.1226], ["N", 0.5, 0.8333, 0.1226], ["N", 0.5, 0.3333, 0.1226], ["N", 0.6667, 0.6667, 0.1226], ["N", 0.8333, 1.0, 0.1226], ["N", 0.6667, 0.1667, 0.1226], ["N", 0.8333, 0.5, 0.1226], ["N", 0.0, 0.8333, 0.1226], ["N", 1.0, 0.3333, 0.1226], ["Ga", 0.1667, 0.6667, 0.1638], ["Ga", 0.3333, 1.0, 0.1638], ["Ga", 0.1667, 0.1667, 0.1638], ["Ga", 0.3333, 0.5, 0.1638], ["Ga", 0.5, 0.8333, 0.1638], ["Ga", 0.5, 0.3333, 0.1638], ["Ga", 0.6667, 0.6667, 0.1638], ["Ga", 0.8333, 1.0, 0.1638], ["Ga", 0.6667, 0.1667, 0.1638], ["Ga", 0.8333, 0.5, 0.1638], ["Ga", 0.0, 0.8333, 0.1638], ["Ga", 1.0, 0.3333, 0.1638], ["N", 0.0, 0.5, 0.1772], ["N", 0.1667, 0.8333, 0.1772], ["N", 0.0, 0.0, 0.1772], ["N", 0.1667, 0.3333, 0.1772], ["N", 0.3333, 0.6667, 0.1772], ["N", 0.3333, 0.1667, 0.1772], ["N", 0.5, 0.5, 0.1772], ["N", 0.6667, 0.8333, 0.1772], ["N", 0.5, 0.0, 0.1772], ["N", 0.6667, 0.3333, 0.1772], ["N", 0.8333, 0.6667, 0.1772], ["N", 0.8333, 0.1667, 0.1772], ["Ga", 0.0, 0.5, 0.2184], ["Ga", 0.1667, 0.8333, 0.2184], ["Ga", 0.0, 0.0, 0.2184], ["Ga", 0.1667, 0.3333, 0.2184], ["Ga", 0.3333, 0.6667, 0.2184], ["Ga", 0.3333, 0.1667, 0.2184], ["Ga", 0.5, 0.5, 0.2184], ["Ga", 0.6667, 0.8333, 0.2184], ["Ga", 0.5, 0.0, 0.2184], ["Ga", 0.6667, 0.3333, 0.2184], ["Ga", 0.8333, 0.6667, 0.2184], ["Ga", 0.8333, 0.1667, 0.2184], ["N", 0.1667, 0.6667, 0.2318], ["N", 0.3333, 1.0, 0.2318], ["N", 0.1667, 0.1667, 0.2318], ["N", 0.3333, 0.5, 0.2318], ["N", 0.5, 0.8333, 0.2318], ["N", 0.5, 0.3333, 0.2318], ["N", 0.6667, 0.6667, 0.2318], ["N", 0.8333, 1.0, 0.2318], ["N", 0.6667, 0.1667, 0.2318], ["N", 0.8333, 0.5, 0.2318], ["N", 0.0, 0.8333, 0.2318], ["N", 1.0, 0.3333, 0.2318], ["H", 0.3333, 1.0, 0.2532], ["H", 0.1667, 0.1667, 0.2532], ["H", 0.3333, 0.5, 0.2532], ["H", 0.5, 0.8333, 0.2532], ["H", 0.6667, 0.6667, 0.2532], ["H", 0.6667, 0.1667, 0.2532], ["H", 0.8333, 0.5, 0.2532], ["H", 0.0, 0.8333, 0.2532], ["H", 1.0, 0.3333, 0.2532], ["O", 0.4009, 0.8232, 0.866], ["N", 0.0865, 0.7543, 0.8716], ["N", 0.8798, 0.8424, 0.7758], ["N", 0.6031, 0.1411, 0.671], ["Al", 0.1476, 0.9258, 0.8915], ["Al", 0.969, 0.1704, 0.6463], ["N", 0.6833, 0.8335, 0.9575], ["O", 0.9163, 0.0953, 0.8017], ["O", 0.1451, 0.1398, 0.713], ["O", 0.7082, 0.486, 0.6797], ["O", 0.6529, 0.1021, 0.8886], ["Al", 0.8558, 0.387, 0.8313], ["O", 0.9994, 0.8, 0.8159], ["Al", 0.9787, 0.9876, 0.6972], ["O", 0.5651, 0.6776, 0.8705], ["O", 0.8369, 0.6565, 0.6305], ["Al", 0.0158, 0.8526, 0.9502], ["O", 0.6237, 0.0145, 0.7237], ["N", 0.3576, 0.1881, 0.9585], ["Al", 0.3479, 0.5036, 0.9453], ["Al", 0.0112, 0.2244, 0.8304], ["O", 0.3081, 0.5274, 0.8301], ["O", 0.9711, 0.463, 0.9627], ["O", 0.1803, 0.2491, 0.837], ["O", 0.3996, 0.5404, 0.9093], ["N", 0.1821, 0.1446, 0.9076], ["Al", 0.3634, 0.0108, 0.7542], ["O", 0.8743, 0.0542, 0.9105], ["Al", 0.4642, 0.1451, 0.6458], ["Al", 0.0895, 0.7737, 0.7365], ["Al", 0.8762, 0.6793, 0.8976], ["Al", 0.1409, 0.2685, 0.737], ["O", 0.2816, 0.6182, 0.7758], ["Si", 0.8068, 0.9206, 0.7957], ["Al", 0.0672, 0.912, 0.7869], ["Al", 0.6156, 0.44, 0.7126], ["O", 0.1704, 0.6746, 0.825], ["Al", 0.2227, 0.7168, 0.859], ["Al", 0.831, 0.5026, 0.7441], ["Al", 0.8331, 0.1906, 0.8885], ["Al", 0.5911, 0.4096, 0.828], ["Al", 0.6752, 0.5036, 0.6434], ["Si", 0.3404, 0.7255, 0.7503], ["N", 0.6645, 0.3191, 0.7308], ["O", 0.4053, 0.0908, 0.7209], ["N", 0.668, 0.367, 0.9584], ["O", 0.674, 0.3123, 0.8236], ["O", 0.1683, 0.5295, 0.676], ["O", 0.0616, 0.5485, 0.6261], ["Al", 0.8304, 0.7817, 0.738], ["N", 0.7932, 0.1486, 0.6318], ["O", 0.3317, 0.6244, 0.6312], ["O", 0.2546, 0.2641, 0.7613], ["Al", 0.4832, 0.9642, 0.892], ["Al", 0.3586, 0.1789, 0.8951], ["Si", 0.5104, 0.3431, 0.9474], ["Al", 0.3186, 0.18, 0.7055], ["Al", 0.3292, 0.2161, 0.7862], ["Al", 0.998, 0.7682, 0.6509], ["O", 0.4823, 0.0039, 0.6269], ["O", 0.9836, 0.2426, 0.7491], ["O", 0.8756, 0.3677, 0.6661], ["Al", 0.9088, 0.233, 0.7806], ["Al", 0.1744, 0.0429, 0.644], ["Al", 0.6925, 0.71, 0.8442], ["O", 0.6792, 0.9027, 0.7767], ["Al", 0.1931, 0.5493, 0.8082], ["O", 0.3213, 0.1238, 0.671], ["N", 0.9922, 0.3612, 0.8105], ["O", 0.9003, 0.5627, 0.827], ["O", 0.9936, 0.8483, 0.7208], ["Si", 0.7395, 0.256, 0.6498], ["Al", 0.8466, 0.6331, 0.7949], ["Al", 0.8426, 0.4968, 0.947], ["O", 0.7618, 0.8662, 0.8271], ["N", 0.5087, 0.4977, 0.959], ["N", 0.1736, 0.861, 0.9602], ["O", 0.9097, 0.5492, 0.9122], ["O", 0.1859, 0.9187, 0.7609], ["N", 0.1771, 0.3426, 0.9571], ["Al", 0.6126, 0.9819, 0.6468], ["O", 0.4613, 0.7066, 0.7302], ["Al", 0.6776, 0.6637, 0.9475], ["Al", 0.5098, 0.8341, 0.9484], ["O", 0.4863, 0.8241, 0.9124], ["Si", 0.9777, 0.7113, 0.8442], ["Al", 0.64, 0.2787, 0.7718], ["N", 0.0087, 0.0115, 0.9603], ["Al", 0.5075, 0.6848, 0.6498], ["O", 0.1224, 0.3481, 0.6327], ["N", 0.341, 0.0042, 0.906], ["O", 0.6864, 0.5915, 0.817], ["Al", 0.3949, 0.5252, 0.7106], ["Al", 0.1993, 0.0987, 0.8412], ["Al", 0.6085, 0.8538, 0.7079], ["O", 0.4329, 0.8985, 0.7622], ["O", 0.4307, 0.3488, 0.8095], ["O", 0.8485, 0.6748, 0.9604], ["O", 0.0638, 0.987, 0.8641], ["O", 0.4536, 0.1624, 0.7758], ["O", 0.0077, 0.6691, 0.6766], ["O", 0.7534, 0.4567, 0.7785], ["O", 0.3725, 0.6615, 0.9612], ["O", 0.1954, 0.0645, 0.8047], ["O", 0.4997, 0.4327, 0.8584], ["Al", 0.5921, 0.1506, 0.7095], ["Al", 0.6236, 0.001, 0.7608], ["O", 0.333, 0.1529, 0.6233], ["O", 0.6224, 0.8345, 0.6273], ["Al", 0.4156, 0.687, 0.8867], ["O", 0.0434, 0.0814, 0.6262], ["O", 0.9447, 0.1631, 0.864], ["O", 0.4936, 0.6005, 0.6816], ["O", 0.8641, 0.1639, 0.9623], ["Al", 0.8469, 0.0068, 0.9461], ["N", 0.2165, 0.7171, 0.7284], ["Si", 0.1658, 0.513, 0.643], ["O", 0.14, 0.8733, 0.6275], ["O", 0.1965, 0.5844, 0.8847], ["O", 0.7751, 0.8691, 0.7143], ["O", 0.5526, 0.8518, 0.6735], ["O", 0.0333, 0.927, 0.6675], ["O", 0.4921, 0.3442, 0.9119], ["O", 0.219, 0.4444, 0.7218], ["O", 0.3517, 0.1523, 0.8588], ["O", 0.9386, 0.1041, 0.6793], ["Al", 0.8837, 0.5048, 0.6845], ["O", 0.8897, 0.3712, 0.867], ["O", 0.8349, 0.6975, 0.8623], ["O", 0.9626, 0.66, 0.7623], ["O", 0.9887, 0.8406, 0.9136], ["O", 0.7011, 0.6207, 0.9123], ["O", 0.7204, 0.172, 0.7753], ["Al", 0.001, 0.3261, 0.9486], ["Al", 0.1317, 0.5451, 0.711], ["Al", 0.179, 0.1708, 0.9453], ["Al", 0.3499, 0.4022, 0.8356], ["Al", 0.0131, 0.4841, 0.8925], ["O", 0.9493, 0.4958, 0.7185], ["O", 0.7329, 0.594, 0.732], ["O", 0.5464, 0.5435, 0.6303], ["N", 0.4871, 0.9764, 0.9603], ["Al", 0.3431, 0.9948, 0.9457], ["N", 0.6475, 0.3251, 0.6306], ["Al", 0.5351, 0.5199, 0.8922], ["O", 0.9636, 0.3305, 0.9132], ["O", 0.432, 0.3742, 0.7117], ["Al", 0.0181, 0.0877, 0.888]]}, "structure_after_r2scan": {"lattice_angstrom": [[9.567, 5.524, 0.0], [-9.567, 5.524, 0.0], [0.0, 0.0, 47.577]], "sites_fractional": [["Ga", 0.0023, 0.5043, 0.5893], ["Ga", 0.164, 0.8392, 0.5899], ["Ga", 0.0002, 0.0085, 0.5892], ["Ga", 0.1581, 0.331, 0.5913], ["Ga", 0.3308, 0.6657, 0.5906], ["Ga", 0.3324, 0.1693, 0.5859], ["Ga", 0.5011, 0.5035, 0.5911], ["Ga", 0.6611, 0.8331, 0.5896], ["Ga", 0.4905, 0.9973, 0.5879], ["Ga", 0.6618, 0.3304, 0.5903], ["Ga", 0.8324, 0.6687, 0.5902], ["Ga", 0.8203, 0.1631, 0.5912], ["N", 0.1693, 0.6739, 0.5763], ["N", 0.3276, 0.999, 0.5742], ["N", 0.1659, 0.1732, 0.5751], ["N", 0.3294, 0.4972, 0.5779], ["N", 0.4934, 0.8307, 0.5758], ["N", 0.501, 0.3395, 0.5759], ["N", 0.6665, 0.6692, 0.5765], ["N", 0.8289, 0.0008, 0.577], ["N", 0.6595, 0.165, 0.5755], ["N", 0.8325, 0.5007, 0.5771], ["N", 0.995, 0.837, 0.5765], ["N", 0.9926, 0.3305, 0.5771], ["Ga", 0.1679, 0.6685, 0.5353], ["Ga", 0.3325, 0.9989, 0.5342], ["Ga", 0.1664, 0.1681, 0.5346], ["Ga", 0.3328, 0.499, 0.5359], ["Ga", 0.4987, 0.8326, 0.5351], ["Ga", 0.5012, 0.3352, 0.5351], ["Ga", 0.667, 0.6671, 0.5355], ["Ga", 0.8326, 0.0003, 0.5356], ["Ga", 0.6663, 0.1669, 0.535], ["Ga", 0.8332, 0.5, 0.5357], ["Ga", 0.9992, 0.8337, 0.5354], ["Ga", 0.9989, 0.3325, 0.5357], ["N", 0.0, 0.5, 0.5217], ["N", 0.1667, 0.8333, 0.5217], ["N", 0.0, 0.0, 0.5217], ["N", 0.1667, 0.3333, 0.5217], ["N", 0.3333, 0.6667, 0.5217], ["N", 0.3333, 0.1667, 0.5217], ["N", 0.5, 0.5, 0.5217], ["N", 0.6667, 0.8333, 0.5217], ["N", 0.5, 0.0, 0.5217], ["N", 0.6667, 0.3333, 0.5217], ["N", 0.8333, 0.6667, 0.5217], ["N", 0.8333, 0.1667, 0.5217], ["Ga", 0.0, 0.5, 0.4805], ["Ga", 0.1667, 0.8333, 0.4805], ["Ga", 0.0, 0.0, 0.4805], ["Ga", 0.1667, 0.3333, 0.4805], ["Ga", 0.3333, 0.6667, 0.4805], ["Ga", 0.3333, 0.1667, 0.4805], ["Ga", 0.5, 0.5, 0.4805], ["Ga", 0.6667, 0.8333, 0.4805], ["Ga", 0.5, 0.0, 0.4805], ["Ga", 0.6667, 0.3333, 0.4805], ["Ga", 0.8333, 0.6667, 0.4805], ["Ga", 0.8333, 0.1667, 0.4805], ["N", 0.1667, 0.6667, 0.4671], ["N", 0.3333, 1.0, 0.4671], ["N", 0.1667, 0.1667, 0.4671], ["N", 0.3333, 0.5, 0.4671], ["N", 0.5, 0.8333, 0.4671], ["N", 0.5, 0.3333, 0.4671], ["N", 0.6667, 0.6667, 0.4671], ["N", 0.8333, 1.0, 0.4671], ["N", 0.6667, 0.1667, 0.4671], ["N", 0.8333, 0.5, 0.4671], ["N", 0.0, 0.8333, 0.4671], ["N", 1.0, 0.3333, 0.4671], ["Ga", 0.1667, 0.6667, 0.426], ["Ga", 0.3333, 1.0, 0.426], ["Ga", 0.1667, 0.1667, 0.426], ["Ga", 0.3333, 0.5, 0.426], ["Ga", 0.5, 0.8333, 0.426], ["Ga", 0.5, 0.3333, 0.426], ["Ga", 0.6667, 0.6667, 0.426], ["Ga", 0.8333, 1.0, 0.426], ["Ga", 0.6667, 0.1667, 0.426], ["Ga", 0.8333, 0.5, 0.426], ["Ga", 0.0, 0.8333, 0.426], ["Ga", 1.0, 0.3333, 0.426], ["N", 0.0, 0.5, 0.4125], ["N", 0.1667, 0.8333, 0.4125], ["N", 0.0, 0.0, 0.4125], ["N", 0.1667, 0.3333, 0.4125], ["N", 0.3333, 0.6667, 0.4125], ["N", 0.3333, 0.1667, 0.4125], ["N", 0.5, 0.5, 0.4125], ["N", 0.6667, 0.8333, 0.4125], ["N", 0.5, 0.0, 0.4125], ["N", 0.6667, 0.3333, 0.4125], ["N", 0.8333, 0.6667, 0.4125], ["N", 0.8333, 0.1667, 0.4125], ["Ga", 0.0, 0.5, 0.3714], ["Ga", 0.1667, 0.8333, 0.3714], ["Ga", 0.0, 0.0, 0.3714], ["Ga", 0.1667, 0.3333, 0.3714], ["Ga", 0.3333, 0.6667, 0.3714], ["Ga", 0.3333, 0.1667, 0.3714], ["Ga", 0.5, 0.5, 0.3714], ["Ga", 0.6667, 0.8333, 0.3714], ["Ga", 0.5, 0.0, 0.3714], ["Ga", 0.6667, 0.3333, 0.3714], ["Ga", 0.8333, 0.6667, 0.3714], ["Ga", 0.8333, 0.1667, 0.3714], ["N", 0.1667, 0.6667, 0.3579], ["N", 0.3333, 1.0, 0.3579], ["N", 0.1667, 0.1667, 0.3579], ["N", 0.3333, 0.5, 0.3579], ["N", 0.5, 0.8333, 0.3579], ["N", 0.5, 0.3333, 0.3579], ["N", 0.6667, 0.6667, 0.3579], ["N", 0.8333, 1.0, 0.3579], ["N", 0.6667, 0.1667, 0.3579], ["N", 0.8333, 0.5, 0.3579], ["N", 0.0, 0.8333, 0.3579], ["N", 1.0, 0.3333, 0.3579], ["H", 0.3333, 1.0, 0.3365], ["H", 0.1667, 0.1667, 0.3365], ["H", 0.3333, 0.5, 0.3365], ["H", 0.5, 0.8333, 0.3365], ["H", 0.6667, 0.6667, 0.3365], ["H", 0.6667, 0.1667, 0.3365], ["H", 0.8333, 0.5, 0.3365], ["H", 0.0, 0.8333, 0.3365], ["H", 1.0, 0.3333, 0.3365], ["Ga", 0.0034, 0.4982, 0.0017], ["Ga", 0.1748, 0.8371, 0.9984], ["Ga", 0.0042, 0.0023, 0.0003], ["Ga", 0.1719, 0.333, 0.9991], ["Ga", 0.3392, 0.6667, 0.0004], ["Ga", 0.3393, 0.1656, 0.9995], ["Ga", 0.5016, 0.4956, 0.0003], ["Ga", 0.6713, 0.8328, 0.9993], ["Ga", 0.5019, 0.9987, 0.9983], ["Ga", 0.6671, 0.332, 0.998], ["Ga", 0.8387, 0.6667, 0.003], ["Ga", 0.8343, 0.1642, 0.0014], ["N", 0.1711, 0.6661, 0.0126], ["N", 0.3382, 0.0015, 0.0142], ["N", 0.1722, 0.168, 0.0133], ["N", 0.3363, 0.4984, 0.0136], ["N", 0.5055, 0.832, 0.0136], ["N", 0.5037, 0.3325, 0.014], ["N", 0.6692, 0.6647, 0.0131], ["N", 0.835, 0.9981, 0.014], ["N", 0.6696, 0.1682, 0.0127], ["N", 0.8359, 0.4983, 0.0135], ["N", 0.0034, 0.8339, 0.0139], ["N", 0.0045, 0.3316, 0.0136], ["Ga", 0.1679, 0.6677, 0.0542], ["Ga", 0.3342, 0.0006, 0.0543], ["Ga", 0.1681, 0.1672, 0.0543], ["Ga", 0.3334, 0.4996, 0.0545], ["Ga", 0.501, 0.8339, 0.0543], ["Ga", 0.5003, 0.3327, 0.0545], ["Ga", 0.6663, 0.6667, 0.0546], ["Ga", 0.8333, 0.9993, 0.0547], ["Ga", 0.6661, 0.1667, 0.0539], ["Ga", 0.8327, 0.4988, 0.0548], ["Ga", 0.0014, 0.8343, 0.0547], ["Ga", 0.001, 0.3328, 0.0547], ["N", 0.0, 0.5, 0.068], ["N", 0.1667, 0.8333, 0.068], ["N", 0.0, 0.0, 0.068], ["N", 0.1667, 0.3333, 0.068], ["N", 0.3333, 0.6667, 0.068], ["N", 0.3333, 0.1667, 0.068], ["N", 0.5, 0.5, 0.068], ["N", 0.6667, 0.8333, 0.068], ["N", 0.5, 0.0, 0.068], ["N", 0.6667, 0.3333, 0.068], ["N", 0.8333, 0.6667, 0.068], ["N", 0.8333, 0.1667, 0.068], ["Ga", 0.0, 0.5, 0.1092], ["Ga", 0.1667, 0.8333, 0.1092], ["Ga", 0.0, 0.0, 0.1092], ["Ga", 0.1667, 0.3333, 0.1092], ["Ga", 0.3333, 0.6667, 0.1092], ["Ga", 0.3333, 0.1667, 0.1092], ["Ga", 0.5, 0.5, 0.1092], ["Ga", 0.6667, 0.8333, 0.1092], ["Ga", 0.5, 0.0, 0.1092], ["Ga", 0.6667, 0.3333, 0.1092], ["Ga", 0.8333, 0.6667, 0.1092], ["Ga", 0.8333, 0.1667, 0.1092], ["N", 0.1667, 0.6667, 0.1226], ["N", 0.3333, 1.0, 0.1226], ["N", 0.1667, 0.1667, 0.1226], ["N", 0.3333, 0.5, 0.1226], ["N", 0.5, 0.8333, 0.1226], ["N", 0.5, 0.3333, 0.1226], ["N", 0.6667, 0.6667, 0.1226], ["N", 0.8333, 1.0, 0.1226], ["N", 0.6667, 0.1667, 0.1226], ["N", 0.8333, 0.5, 0.1226], ["N", 0.0, 0.8333, 0.1226], ["N", 1.0, 0.3333, 0.1226], ["Ga", 0.1667, 0.6667, 0.1638], ["Ga", 0.3333, 1.0, 0.1638], ["Ga", 0.1667, 0.1667, 0.1638], ["Ga", 0.3333, 0.5, 0.1638], ["Ga", 0.5, 0.8333, 0.1638], ["Ga", 0.5, 0.3333, 0.1638], ["Ga", 0.6667, 0.6667, 0.1638], ["Ga", 0.8333, 1.0, 0.1638], ["Ga", 0.6667, 0.1667, 0.1638], ["Ga", 0.8333, 0.5, 0.1638], ["Ga", 0.0, 0.8333, 0.1638], ["Ga", 1.0, 0.3333, 0.1638], ["N", 0.0, 0.5, 0.1772], ["N", 0.1667, 0.8333, 0.1772], ["N", 0.0, 0.0, 0.1772], ["N", 0.1667, 0.3333, 0.1772], ["N", 0.3333, 0.6667, 0.1772], ["N", 0.3333, 0.1667, 0.1772], ["N", 0.5, 0.5, 0.1772], ["N", 0.6667, 0.8333, 0.1772], ["N", 0.5, 0.0, 0.1772], ["N", 0.6667, 0.3333, 0.1772], ["N", 0.8333, 0.6667, 0.1772], ["N", 0.8333, 0.1667, 0.1772], ["Ga", 0.0, 0.5, 0.2184], ["Ga", 0.1667, 0.8333, 0.2184], ["Ga", 0.0, 0.0, 0.2184], ["Ga", 0.1667, 0.3333, 0.2184], ["Ga", 0.3333, 0.6667, 0.2184], ["Ga", 0.3333, 0.1667, 0.2184], ["Ga", 0.5, 0.5, 0.2184], ["Ga", 0.6667, 0.8333, 0.2184], ["Ga", 0.5, 0.0, 0.2184], ["Ga", 0.6667, 0.3333, 0.2184], ["Ga", 0.8333, 0.6667, 0.2184], ["Ga", 0.8333, 0.1667, 0.2184], ["N", 0.1667, 0.6667, 0.2318], ["N", 0.3333, 1.0, 0.2318], ["N", 0.1667, 0.1667, 0.2318], ["N", 0.3333, 0.5, 0.2318], ["N", 0.5, 0.8333, 0.2318], ["N", 0.5, 0.3333, 0.2318], ["N", 0.6667, 0.6667, 0.2318], ["N", 0.8333, 1.0, 0.2318], ["N", 0.6667, 0.1667, 0.2318], ["N", 0.8333, 0.5, 0.2318], ["N", 0.0, 0.8333, 0.2318], ["N", 1.0, 0.3333, 0.2318], ["H", 0.3333, 1.0, 0.2532], ["H", 0.1667, 0.1667, 0.2532], ["H", 0.3333, 0.5, 0.2532], ["H", 0.5, 0.8333, 0.2532], ["H", 0.6667, 0.6667, 0.2532], ["H", 0.6667, 0.1667, 0.2532], ["H", 0.8333, 0.5, 0.2532], ["H", 0.0, 0.8333, 0.2532], ["H", 1.0, 0.3333, 0.2532], ["O", 0.3959, 0.8164, 0.8655], ["N", 0.0808, 0.7438, 0.8708], ["N", 0.8746, 0.8359, 0.7751], ["N", 0.5991, 0.1322, 0.6706], ["Al", 0.1422, 0.9135, 0.8909], ["Al", 0.9644, 0.1624, 0.6465], ["N", 0.6796, 0.8288, 0.9574], ["O", 0.9058, 0.0829, 0.8017], ["O", 0.1393, 0.1279, 0.7131], ["O", 0.7038, 0.4789, 0.6795], ["O", 0.6497, 0.0946, 0.8888], ["Al", 0.8515, 0.3766, 0.8315], ["O", 0.9888, 0.7879, 0.8156], ["Al", 0.9736, 0.9772, 0.6974], ["O", 0.5578, 0.6683, 0.8704], ["O", 0.8332, 0.6514, 0.6304], ["Al", 0.0119, 0.8467, 0.9498], ["O", 0.6158, 0.0024, 0.7236], ["N", 0.3537, 0.1824, 0.9585], ["Al", 0.3441, 0.4986, 0.9453], ["Al", 0.0046, 0.2135, 0.8299], ["O", 0.3035, 0.5157, 0.8292], ["O", 0.9672, 0.458, 0.9626], ["O", 0.1739, 0.2379, 0.8364], ["O", 0.3938, 0.5336, 0.9094], ["N", 0.1783, 0.1405, 0.9074], ["Al", 0.3538, 0.9959, 0.7538], ["O", 0.8714, 0.0486, 0.9105], ["Al", 0.4596, 0.1374, 0.6459], ["Al", 0.0809, 0.7604, 0.7367], ["Al", 0.8687, 0.6704, 0.8974], ["Al", 0.1349, 0.2565, 0.7372], ["O", 0.2755, 0.6025, 0.7749], ["Si", 0.7981, 0.908, 0.7954], ["Al", 0.059, 0.9015, 0.7868], ["Al", 0.6096, 0.4309, 0.7122], ["O", 0.1702, 0.6667, 0.8237], ["Al", 0.2184, 0.7084, 0.8578], ["Al", 0.8234, 0.4904, 0.744], ["Al", 0.8304, 0.1845, 0.8884], ["Al", 0.585, 0.3959, 0.8285], ["Al", 0.6713, 0.4974, 0.6434], ["Si", 0.3332, 0.7133, 0.7499], ["N", 0.6579, 0.3086, 0.7297], ["O", 0.3982, 0.0771, 0.7205], ["N", 0.6641, 0.3618, 0.9582], ["O", 0.6701, 0.302, 0.8265], ["O", 0.1643, 0.5216, 0.6759], ["O", 0.0581, 0.5422, 0.6259], ["Al", 0.8232, 0.7709, 0.7379], ["N", 0.7898, 0.1418, 0.6317], ["O", 0.3276, 0.6187, 0.6311], ["O", 0.2499, 0.2529, 0.7612], ["Al", 0.4788, 0.9575, 0.8915], ["Al", 0.3524, 0.1707, 0.8949], ["Si", 0.5059, 0.3369, 0.9472], ["Al", 0.3132, 0.1693, 0.7057], ["Al", 0.3232, 0.2032, 0.7861], ["Al", 0.9949, 0.7614, 0.6509], ["O", 0.4788, 0.9977, 0.6266], ["O", 0.9767, 0.2284, 0.7491], ["O", 0.8712, 0.3604, 0.666], ["Al", 0.9, 0.2206, 0.7804], ["Al", 0.1713, 0.0359, 0.6443], ["Al", 0.6825, 0.6955, 0.8437], ["O", 0.6686, 0.8885, 0.7767], ["Al", 0.1883, 0.5378, 0.8075], ["O", 0.3177, 0.116, 0.671], ["N", 0.986, 0.3505, 0.81], ["O", 0.8972, 0.5523, 0.8268], ["O", 0.9857, 0.8351, 0.7205], ["Si", 0.7357, 0.2488, 0.6497], ["Al", 0.8392, 0.6169, 0.7951], ["Al", 0.8386, 0.4907, 0.9466], ["O", 0.7524, 0.8514, 0.8267], ["N", 0.5046, 0.4918, 0.9589], ["N", 0.1697, 0.8554, 0.96], ["O", 0.9041, 0.5416, 0.9119], ["O", 0.1769, 0.9056, 0.7608], ["N", 0.174, 0.3382, 0.9572], ["Al", 0.6075, 0.9746, 0.647], ["O", 0.4544, 0.6951, 0.7296], ["Al", 0.6733, 0.6582, 0.9473], ["Al", 0.5055, 0.829, 0.948], ["O", 0.4805, 0.8169, 0.9122], ["Si", 0.9692, 0.701, 0.844], ["Al", 0.6307, 0.2646, 0.7693], ["N", 0.0052, 0.0059, 0.9601], ["Al", 0.5029, 0.6784, 0.6499], ["O", 0.1187, 0.3421, 0.6325], ["N", 0.3347, 0.9952, 0.9056], ["O", 0.6799, 0.5774, 0.8168], ["Al", 0.3885, 0.5142, 0.7103], ["Al", 0.1929, 0.0881, 0.841], ["Al", 0.6018, 0.8428, 0.7079], ["O", 0.4241, 0.885, 0.762], ["O", 0.4255, 0.3353, 0.8096], ["O", 0.8444, 0.6692, 0.9604], ["O", 0.0588, 0.9776, 0.8643], ["O", 0.4462, 0.1493, 0.775], ["O", 0.0029, 0.6597, 0.6761], ["O", 0.7448, 0.4392, 0.7784], ["O", 0.3702, 0.6568, 0.9614], ["O", 0.1895, 0.0522, 0.8047], ["O", 0.4941, 0.424, 0.8584], ["Al", 0.5852, 0.1382, 0.7092], ["Al", 0.6141, 0.9873, 0.7609], ["O", 0.3293, 0.1461, 0.6233], ["O", 0.6173, 0.8277, 0.6272], ["Al", 0.4097, 0.6799, 0.8864], ["O", 0.0404, 0.075, 0.6263], ["O", 0.9401, 0.1544, 0.8638], ["O", 0.4869, 0.5895, 0.6811], ["O", 0.862, 0.1596, 0.9624], ["Al", 0.8433, 0.0021, 0.946], ["N", 0.2095, 0.7059, 0.7282], ["Si", 0.1619, 0.5066, 0.643], ["O", 0.1366, 0.8668, 0.6274], ["O", 0.1933, 0.5779, 0.8842], ["O", 0.7681, 0.8576, 0.7139], ["O", 0.5475, 0.843, 0.6734], ["O", 0.0301, 0.9192, 0.6676], ["O", 0.4858, 0.337, 0.9118], ["O", 0.2122, 0.4316, 0.7214], ["O", 0.3452, 0.1431, 0.8587], ["O", 0.9339, 0.0943, 0.6794], ["Al", 0.8785, 0.4969, 0.6844], ["O", 0.8879, 0.363, 0.8671], ["O", 0.8265, 0.6855, 0.8621], ["O", 0.9537, 0.6465, 0.7625], ["O", 0.9842, 0.8313, 0.9133], ["O", 0.6946, 0.6128, 0.9123], ["O", 0.7117, 0.1599, 0.7745], ["Al", 0.9979, 0.3216, 0.9485], ["Al", 0.1254, 0.5335, 0.7111], ["Al", 0.1754, 0.166, 0.945], ["Al", 0.344, 0.3904, 0.8352], ["Al", 0.0099, 0.4783, 0.8922], ["O", 0.943, 0.4862, 0.7183], ["O", 0.7259, 0.5824, 0.7321], ["O", 0.5433, 0.5375, 0.6299], ["N", 0.4828, 0.971, 0.9601], ["Al", 0.3387, 0.9882, 0.9453], ["N", 0.6441, 0.3189, 0.6306], ["Al", 0.5281, 0.5119, 0.8921], ["O", 0.9609, 0.3255, 0.9132], ["O", 0.4257, 0.3635, 0.7113], ["Al", 0.0142, 0.0804, 0.8878]]}, "definitions": "The barrier for holes is the channel's valence edge less the insulator's, and that for electrons is the insulator's conduction edge less the channel's. By our own rule, the glass's valence edge passes over one filled level for every 20 anions, which in oxides usually puts it 0.2 to 0.7 eV under the highest, and with nitrogen can put it further. Its conduction edge passes over up to as many empty levels that are spread over fewer than ten atoms.", "run_times": ["r²SCAN and HSE06 on the channel's crystal (4 atoms): 11 s on 16 vCPUs (Intel Xeon).", "melt, quench and vibrations of the glass with PET-MAD, 6 runs (125 atoms): 1,931 to 3,127 s each on 4 vCPUs (AMD EPYC).", "r²SCAN relaxation of the glass in the DFT code, 6 runs (125 atoms): 85 to 412 s each on 16 vCPUs (AMD EPYC, Intel Xeon).", "levels of the glass in the DFT code, once with HSE06 and twice with dielectric-dependent PBE0, 6 runs (125 atoms): 119 to 422 s each on 16 vCPUs (AMD EPYC, Intel Xeon).", "melt and quench of the insulator on the channel with PET-MAD, 10 runs (316 atoms): 1,594 to 2,667 s each on 16 vCPUs (AMD EPYC).", "r²SCAN relaxation of the stack in the DFT code, 10 runs (406 atoms): 342 to 750 s each on 16 vCPUs (AMD EPYC, Intel Xeon)."]}